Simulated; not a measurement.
{"material": "amorphous SiO₂/largely crystalline HfO₂ with an oxide layer of 75% Pm and 25% Ce", "family": "dipole layers between amorphous silica and largely crystalline hafnia", "design": {"dopant": "Ce", "codopant": "Pm", "share": 75}, "added_cations_1e14_per_cm2": {"Ce": 1.81, "Pm": 5.44}, "method": "Learned potentials made this structure. NEP89 quenched the two films, and PET-MAD relaxed them, and then, with every mass set to 25 u, melted the middle of the stack at 5000 K, held it at 3200 K for 4.5 ps, cooled it to 1400 K in 9 ps and then to 100 K, and relaxed it. r²SCAN in our DFT code at 500 eV (PAW, Γ point, dipole correction) then relaxed it for up to 12 steps, towards 0.12 eV/Å. Atoms tagged 0 stayed where the potentials put them, and those tagged 2 moved as one body. The undoped stacks' and crystalline oxides' values were calculated beforehand in our DFT code, with the same PAW files. A threshold shift is the vacuum step of a blank, which is the same stack with a layer of HfO₂, less this stack's. The learned potential is poor for open 4f shells, so it melted La in place of Pm, and only the DFT relaxation tells the two apart. There Pm is trivalent, with its 4f electrons held in the core, so their levels are left out of the gap.", "check_against_measurements": "This method missed its check: for six elements, differences between mean shifts were 0.32 V off, where 0.25 was allowed and predicting no change gives 0.44. That supports a large change's direction, and not its size. The other quantities are unchecked. No measured shift was compared for Ce. No measured shift was compared for Pm.", "limits": "There is no silicon channel, gate metal or fixed charge, and the layer was put at the interface by hand. The potentials have no explicit long-range electrostatics. PET-MAD's energies favour large dipoles more than r²SCAN's do, so it probably exaggerates differences between layers. The slab's free faces can set its gap. The melt's height is fixed by an assumed volume for each oxide, which the added thickness mostly repeats.", "note": "This is one small glass. Its step scatters from glass to glass by 0.6 to 1.2 V, depending on the layer, so only the mean of many is a prediction. A state's shares are as our DFT code divides it among the atoms, and another division would give other shares.", "caution": "Some of these results are doubtful; see the notes after them.", "zero_of_the_shifts": "The blank only adds HfO₂ to HfO₂, which should shift nothing, yet its vacuum step lies 0.26 ± 0.05 V from that of the stack with no layer, for an unknown cause. So the zero of these shifts is unsure by about that much, and those from the blank were mostly more negative than the measured ones.", "threshold_shift_of_all_cells_V": {"mean": -0.546, "standard_error": 0.064, "cells": 127, "mean_from_the_stack_with_no_layer": -0.279}, "r2SCAN": {"vacuum_step_hafnia_less_silica_eV": 0.1, "slab_gap_eV": 2.075, "highest_filled_state_shares": {"Si": 0.0, "O": 0.95, "Hf": 0.05, "Pm": 0.0, "Ce": 0.0}, "lowest_empty_state_shares": {"Si": 0.0, "O": 0.04, "Hf": 0.0, "Pm": 0.0, "Ce": 0.96}, "threshold_shift_V": -2.122, "largest_force_left_eV_per_angstrom": 0.597, "dopants": {"Ce": {"effective_coordination_number": 4.45, "oxygen_bond_angstrom": 2.169, "share_of_its_oxygens_on_Si": 0.3, "share_of_its_oxygens_on_Hf": 0.5}, "Pm": {"effective_coordination_number": 5.26, "oxygen_bond_angstrom": 2.346, "share_of_its_oxygens_on_Si": 0.72, "share_of_its_oxygens_on_Hf": 0.24}}, "Si_O_Si_bridges": 40, "oxygens_on_one_Si": 16, "O_O_bonds": 0}, "structure_from_the_learned_potentials": {"cell_angstrom": [10.5, 10.5, 29.0], "elements": "Si O Si O Si O Si Si O O O Si O Si O O O Si O O O O Si O Si O O O O Si O O O O O O Si Si Si Si Si O O O O O Si O O O O O O O O O Si O O O Si Si O O O Si O Si O O Si Si O O Hf Hf O O Hf O Hf O O O O Hf Hf O Hf O Hf O O Hf O O O O O Hf O Hf O O O O Hf O O O O Hf O O Hf O O Hf Hf O O Hf O Hf Hf O Hf O O O Hf O O O Hf O O O O O O Hf Hf O O O Pm O O O O O Ce Pm O O Pm Pm Ce O O O Pm Pm O", "tags": "010100001111110111111101100110010010111010000111100000100001010011010010121221122121122112221112211121211111221211112211122212121221221222121222111111111111111111111", "positions_angstrom": [[3.743, 9.258, 7.118], [4.927, 3.591, 10.84], [0.996, 9.025, 6.277], [4.022, 1.053, 10.586], [5.669, 6.847, 7.284], [3.729, 0.395, 7.332], [1.188, 6.043, 5.958], [9.689, 3.949, 5.726], [0.639, 0.005, 13.564], [8.833, 0.791, 13.156], [7.462, 2.441, 11.954], [8.61, 0.352, 8.891], [2.2, 5.227, 11.291], [1.374, 3.914, 10.784], [6.398, 7.084, 8.71], [6.095, 8.558, 16.382], [5.363, 1.22, 16.575], [5.118, 4.522, 12.198], [0.25, 4.463, 9.705], [8.375, 9.096, 8.772], [8.725, 3.589, 14.201], [1.868, 10.112, 10.197], [3.985, 4.706, 6.079], [9.437, 8.886, 12.258], [3.263, 10.189, 11.082], [5.349, 4.508, 5.153], [6.988, 3.467, 6.987], [8.759, 0.653, 10.456], [4.055, 8.786, 10.878], [10.188, 5.199, 8.392], [9.614, 4.097, 7.353], [6.706, 10.286, 12.001], [8.946, 6.193, 8.676], [3.477, 3.138, 6.317], [0.863, 3.098, 12.041], [4.702, 2.614, 8.399], [7.377, 3.183, 13.437], [8.799, 7.367, 12.316], [4.047, 2.554, 9.945], [4.295, 1.884, 7.014], [7.851, 0.883, 11.817], [2.595, 9.152, 5.969], [4.532, 5.652, 7.329], [8.241, 4.316, 5.021], [0.747, 9.041, 7.888], [2.522, 3.134, 9.83], [2.013, 9.656, 13.854], [7.961, 7.338, 10.842], [1.665, 8.09, 13.858], [8.18, 1.117, 5.982], [0.695, 7.567, 5.61], [9.844, 1.242, 7.992], [0.072, 10.287, 5.789], [0.232, 5.026, 5.14], [1.441, 7.479, 9.969], [2.716, 5.594, 5.554], [6.854, 4.629, 5.835], [5.634, 1.477, 6.202], [7.288, 1.22, 8.393], [4.84, 6.056, 11.67], [9.772, 1.103, 6.34], [9.62, 9.914, 13.489], [5.046, 8.304, 6.782], [3.22, 8.6, 8.512], [9.948, 6.392, 12.795], [8.013, 7.485, 9.206], [6.85, 6.189, 6.345], [1.681, 8.835, 9.204], [0.929, 5.877, 7.568], [10.278, 2.436, 5.542], [1.26, 10.162, 16.501], [7.044, 1.832, 6.897], [6.742, 3.108, 18.296], [3.122, 3.119, 21.966], [5.555, 1.401, 18.632], [1.873, 6.611, 23.553], [5.977, 4.866, 23.977], [2.425, 10.144, 15.354], [2.977, 10.124, 19.847], [0.727, 4.862, 23.979], [1.874, 3.113, 23.553], [9.708, 10.096, 18.493], [8.372, 3.113, 21.967], [7.013, 1.363, 20.132], [1.783, 8.429, 19.972], [9.785, 8.361, 22.449], [7.124, 3.114, 23.553], [1.523, 6.521, 18.32], [2.891, 3.114, 19.826], [0.729, 8.362, 23.973], [4.536, 8.365, 22.448], [5.651, 10.115, 22.163], [4.288, 4.871, 20.22], [5.557, 4.841, 18.524], [4.343, 6.712, 18.316], [0.729, 1.364, 23.976], [8.371, 6.617, 21.966], [9.528, 1.413, 20.276], [1.75, 1.347, 20.012], [5.597, 8.381, 18.453], [3.17, 4.867, 23.925], [8.141, 6.606, 19.749], [0.399, 6.61, 22.163], [4.222, 3.103, 18.272], [4.289, 8.34, 20.313], [9.519, 3.158, 18.348], [8.206, 10.162, 19.836], [7.036, 8.377, 19.867], [0.402, 3.114, 22.163], [3.12, 10.113, 21.965], [4.262, 1.4, 20.297], [9.786, 4.862, 22.45], [1.495, 3.202, 18.28], [7.009, 4.912, 20.028], [0.287, 1.483, 18.567], [7.011, 10.347, 18.138], [8.421, 1.367, 23.924], [1.872, 10.112, 23.55], [0.301, 8.265, 18.615], [4.677, 7.116, 14.284], [4.437, 10.07, 18.47], [9.786, 1.364, 22.449], [5.978, 1.364, 23.978], [7.122, 6.614, 23.552], [8.111, 3.116, 19.833], [3.171, 8.364, 23.923], [2.964, 6.637, 19.824], [3.17, 1.366, 23.918], [0.96, 5.183, 14.944], [8.418, 4.865, 23.921], [4.536, 4.865, 22.45], [9.532, 4.912, 20.297], [8.421, 8.364, 23.925], [8.37, 10.115, 21.968], [0.369, 4.854, 18.764], [5.65, 3.114, 22.164], [3.121, 6.614, 21.966], [5.979, 8.367, 23.976], [9.544, 6.588, 18.206], [0.397, 10.113, 22.163], [1.769, 4.858, 20.199], [4.538, 1.364, 22.447], [7.124, 10.114, 23.554], [5.65, 6.616, 22.162], [7.617, 7.303, 13.476], [9.047, 9.307, 14.853], [3.438, 6.426, 9.842], [6.832, 6.508, 18.021], [0.307, 0.994, 16.425], [3.068, 10.209, 12.725], [6.564, 4.542, 12.949], [1.784, 10.265, 18.054], [4.455, 2.873, 15.512], [7.252, 0.194, 15.846], [5.362, 4.838, 16.374], [2.565, 2.634, 15.212], [10.14, 6.934, 15.101], [2.57, 5.92, 13.524], [6.187, 6.61, 15.546], [4.08, 4.095, 13.356], [0.57, 8.664, 16.554], [9.524, 8.261, 20.283], [5.703, 8.273, 12.411], [0.382, 2.793, 14.287], [6.46, 2.243, 14.42]]}, "structure_after_r2SCAN": {"cell_angstrom": [10.5, 10.5, 29.0], "elements": "Si O Si O Si O Si Si O O O Si O Si O O O Si O O O O Si O Si O O O O Si O O O O O O Si Si Si Si Si O O O O O Si O O O O O O O O O Si O O O Si Si O O O Si O Si O O Si Si O O Hf Hf O O Hf O Hf O O O O Hf Hf O Hf O Hf O O Hf O O O O O Hf O Hf O O O O Hf O O O O Hf O O Hf O O Hf Hf O O Hf O Hf Hf O Hf O O O Hf O O O Hf O O O O O O Hf Hf O O O Pm O O O O O Ce Pm O O Pm Pm Ce O O O Pm Pm O", "tags": "010100001111110111111101100110010010111010000111100000100001010011010010121221122121122112221112211121211111221211112211122212121221221222121222111111111111111111111", "positions_angstrom": [[3.743, 9.258, 7.118], [5.076, 3.952, 10.621], [0.996, 9.025, 6.277], [4.077, 1.397, 10.656], [5.669, 6.847, 7.284], [3.729, 0.395, 7.332], [1.188, 6.043, 5.958], [9.689, 3.949, 5.726], [0.914, -0.038, 13.214], [9.055, 0.912, 13.069], [7.854, 2.589, 11.615], [8.604, 0.312, 8.841], [2.322, 5.497, 11.41], [1.48, 4.194, 10.861], [6.398, 7.084, 8.71], [6.374, 9.127, 15.856], [5.835, 1.64, 16.121], [5.501, 4.95, 11.881], [0.308, 4.614, 9.763], [8.358, 9.093, 8.648], [8.947, 3.778, 13.93], [2.049, 10.309, 10.014], [3.985, 4.706, 6.079], [9.506, 8.992, 12.083], [3.5, 10.388, 10.794], [5.349, 4.508, 5.153], [6.988, 3.467, 6.987], [8.79, 0.512, 10.406], [4.513, 9.194, 10.386], [10.188, 5.199, 8.392], [9.614, 4.097, 7.353], [6.787, 10.571, 12.245], [8.946, 6.193, 8.676], [3.477, 3.138, 6.317], [1.031, 3.378, 12.135], [4.702, 2.614, 8.399], [7.699, 3.483, 12.998], [8.745, 7.547, 12.302], [4.117, 2.839, 9.919], [4.295, 1.884, 7.014], [8.013, 0.993, 11.766], [2.595, 9.152, 5.969], [4.532, 5.652, 7.329], [8.241, 4.316, 5.021], [0.747, 9.041, 7.888], [2.627, 3.493, 9.834], [2.267, 9.625, 13.549], [8.014, 7.422, 10.789], [1.887, 8.075, 13.728], [8.18, 1.117, 5.982], [0.695, 7.567, 5.61], [9.844, 1.242, 7.992], [0.072, 10.287, 5.789], [0.232, 5.026, 5.14], [1.526, 7.675, 10.104], [2.716, 5.594, 5.554], [6.854, 4.629, 5.835], [5.634, 1.477, 6.202], [7.288, 1.22, 8.393], [5.124, 6.452, 11.356], [9.772, 1.103, 6.34], [9.863, 10.01, 13.276], [5.046, 8.304, 6.782], [3.22, 8.6, 8.512], [9.762, 6.589, 13.049], [8.016, 7.496, 9.176], [6.85, 6.189, 6.345], [1.716, 8.94, 9.201], [0.929, 5.877, 7.568], [10.278, 2.436, 5.542], [1.834, 10.619, 16.031], [7.044, 1.832, 6.897], [7.457, 3.596, 17.763], [3.862, 3.626, 21.394], [6.275, 1.883, 18.115], [2.613, 7.118, 22.981], [6.716, 5.372, 23.404], [2.915, 10.42, 14.837], [3.661, 10.652, 19.324], [1.466, 5.368, 23.407], [2.614, 3.62, 22.98], [10.459, 10.616, 18.053], [9.111, 3.619, 21.395], [7.754, 1.849, 19.573], [2.527, 8.936, 19.465], [10.525, 8.868, 21.876], [7.863, 3.62, 22.981], [2.233, 7.08, 17.747], [3.591, 3.618, 19.284], [1.469, 8.868, 23.401], [5.276, 8.872, 21.876], [6.39, 10.622, 21.591], [5.01, 5.385, 19.669], [6.285, 5.296, 18.029], [5.039, 7.196, 17.688], [1.468, 1.87, 23.404], [9.11, 7.123, 21.394], [10.251, 1.979, 19.728], [2.46, 1.851, 19.504], [6.273, 8.913, 17.982], [3.909, 5.373, 23.353], [8.866, 7.092, 19.181], [1.139, 7.116, 21.591], [4.932, 3.58, 17.761], [5.036, 8.788, 19.737], [10.233, 3.636, 17.712], [8.887, 10.657, 19.265], [7.772, 8.873, 19.331], [1.141, 3.62, 21.59], [3.86, 10.619, 21.393], [4.983, 1.916, 19.756], [10.526, 5.368, 21.878], [2.231, 3.648, 17.706], [7.747, 5.41, 19.49], [0.993, 1.986, 18.075], [7.685, 10.792, 17.537], [9.16, 1.874, 23.352], [2.612, 10.618, 22.978], [1.018, 8.768, 18.154], [4.634, 7.426, 14.034], [5.128, 10.584, 18.004], [10.526, 1.871, 21.877], [6.718, 1.87, 23.406], [7.862, 7.121, 22.98], [8.869, 3.627, 19.256], [3.91, 8.87, 23.351], [3.681, 7.129, 19.239], [3.91, 1.872, 23.346], [1.106, 5.431, 15.248], [9.157, 5.371, 23.349], [5.276, 5.371, 21.877], [10.292, 5.414, 19.647], [9.161, 8.871, 23.353], [9.11, 10.622, 21.395], [1.11, 5.345, 18.034], [6.389, 3.621, 21.592], [3.86, 7.121, 21.394], [6.718, 8.873, 23.403], [10.226, 7.119, 17.577], [1.137, 10.619, 21.591], [2.489, 5.367, 19.532], [5.278, 1.87, 21.875], [7.864, 10.62, 22.982], [6.389, 7.122, 21.589], [7.433, 7.709, 13.282], [9.306, 9.443, 14.67], [3.482, 6.574, 9.837], [7.506, 7.017, 17.461], [0.941, 1.479, 15.918], [3.358, 10.006, 12.402], [7.049, 4.853, 12.332], [2.476, 10.782, 17.518], [4.864, 3.28, 15.165], [7.489, 0.535, 15.125], [5.939, 5.181, 15.929], [2.928, 3.56, 14.682], [10.45, 7.328, 15.124], [2.797, 5.875, 13.692], [6.32, 7.098, 15.226], [4.655, 4.607, 13.19], [1.069, 9.187, 16.124], [10.243, 8.71, 19.736], [5.593, 8.621, 12.256], [0.579, 3.337, 14.372], [6.642, 2.612, 13.894]]}, "notes_on_the_results": {"known_limit": "Where our DFT code holds a lanthanide's 4f shell in the core, it uses pslibrary's PAW files with an added f projector. That projector was set by agreement with VASP, so a repeat in VASP isn't wholly independent. "}, "run_times": ["melt and quench of 2 cells with the learned potential PET-MAD, 64 runs (165 atoms): 2,588 to 6,067 s each on 4 vCPUs (AMD EPYC, Intel Xeon).", "r²SCAN relaxation in our DFT code, 128 runs (165 atoms): 529 to 2,604 s each on 16 vCPUs (AMD EPYC, Intel Xeon).", "HSE06 single point in our DFT code, 4 runs (165 atoms): 817 to 1,322 s each on 16 vCPUs (AMD EPYC, Intel Xeon)."]}